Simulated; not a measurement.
{"formula": "Ba4SnSb4", "space_group": "P4_2/nmc", "property": "dielectric response", "method": {"name": "r²SCAN perturbation theory for the field, and r²SCAN+rVV10 finite displacements for the vibrations, at 0 K", "program": "dft", "known_error": "In our tests against measurements, in r²SCAN, electronic permittivities were typically 5% off (81 crystals)."}, "notes": ["The remaining notes are on the crystal's structure and ground state.", "With spin–orbit coupling a gap in r²SCAN+rVV10 is usually too narrow, so it needn't be nearer the real one than the gap without."], "caution": "Some of these results are doubtful; see the notes after them.", "values": {"static_permittivity": null, "electronic_permittivity": null, "ionic_permittivity": null, "refractive_index": null, "principal_refractive_indices": null, "birefringence": null, "reflectance_below_the_gap": null, "electronic_polarisability_Å3_per_formula_unit": null, "static_permittivity_tensor": null, "electronic_permittivity_tensor": null, "born_charges_e": null, "infrared_active_frequencies_cm-1": null, "permittivity_that_each_adds": null, "other_optical_frequencies_cm-1": null, "highest_polar_longitudinal_frequency_cm-1": null}, "structure": {"origin_choice": 2, "cell": {"a": 10.052, "c": 7.316}, "sites": [["Ba", "8g", 0.25, 0.0156, 0.5587], ["Sn", "2a", 0.75, 0.25, 0.75], ["Sb", "8g", 0.25, 0.5144, 0.0378]], "relaxed_in": "r²SCAN+rVV10", "starting_structure": "a calculated one from the Alexandria database"}, "ground_state": {"method": "r²SCAN+rVV10", "program": "dft", "energy_above_hull_meV_per_atom": 16, "magnetic_order": "none"}, "notes_on_the_results": {"notes": ["The numbers that follow are only as calculated, and are too unsure to count as results. In r²SCAN+rVV10 the least direct gap is only 0.13 eV, under our limit of 0.3 eV, below which the response to a field may not be converged.", "Electronic permittivity ε∞, with the ions held: 10.26 in the plane of a and b and 9.82 along c, with a mean of 10.12. Well below the gap and above the vibrations, the mean gives a refractive index of 3.180, and the birefringence is 0.069, with the lower index for a field along c. The least direct gap is only 0.13 eV in r²SCAN+rVV10, whose gaps are usually too narrow, so the electronic permittivity and the figures that grow with it may be too large. In our tests r²SCAN's ε∞ was 7% above measurement in GaAs, but 29% in Cu₂O, whose band edge has d states.", "Born charges in e, as means over directions: Ba +2.60 (principal values +2.13, +2.68 and +2.99), Sn +2.15, Sb −3.14 (principal values −4.02, −3.07 and −2.33).", "Static permittivity, with the ions free and the cell held: 17.8 in the plane of a and b and 19.5 along c, with a mean of 18.4. Of the 8.25 that the ions add to the mean permittivity, 3.18 comes from the vibration at 98 cm⁻¹ (kinetic energy 61% Ba and 38% Sb), 2.72 from that at 85 cm⁻¹ (66% Sb and 31% Ba) and 1.23 from that at 59 cm⁻¹ (80% Ba and 18% Sb). The polar vibrations' mean frequency, weighted by what each adds and taken over inverse squares, is 85 cm⁻¹.", "Optical vibrations at Γ, without the longitudinal shift, run from 37 to 176 cm⁻¹, and number 51. The lowest optical vibration's kinetic energy is 57% Ba and 43% Sb, and the highest one's 57% Sn and 35% Sb. With the field that a long polar wave brings, the highest frequency in any direction is 180 cm⁻¹.", "Spin–orbit coupling closes the gap in r²SCAN+rVV10, so these values, which leave it out, may be far off.", "The remaining notes are on the crystal's structure and ground state.", "In r²SCAN+rVV10, a gap as narrow as this crystal's is often half the real one, or less.", "Spin–orbit coupling takes the ground state's density of states at the Fermi level from 0.00 to 0.03 per eV per atom."]}, "run_times": {"this_property": ["r²SCAN+rVV10 finite-difference Γ-point phonons with their ground state (18 atoms, 54 k-points): 4.1 min on 16 vCPUs (Intel Xeon).", "r²SCAN DFPT permittivity and Born charges with their ground state (18 atoms, 54 k-points, 250-point k-mesh for the density and further k-points of its own for the field's response): 3.1 min on 16 vCPUs (Intel Xeon).", "Together these used 1.9 vCPU-hours."]}}